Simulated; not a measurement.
{"formula": "Y2NiMnO6", "space_group": "P2_1/c", "property": "phonon spectrum", "method": {"name": "harmonic phonons by finite displacements in r²SCAN+U", "program": "The DFT code for the forces and phonopy 4.13 for the interpolation, with our own scripts for the force constants and sums", "known_error": "In our tests of r²SCAN on magnetic insulators, mostly with a U, the highest optical frequency at Γ, without any longitudinal shift, was typically 1% from the measured one and at worst 35% (17 crystals), and the entropy, which lacks the spins' part, up to 22% too low (4)."}, "notes": ["The force constants are from frozen waves at 10 distinct wavevectors, on a superlattice that is at least 14 Å across.", "The LO–TO splitting is from Born charges and ε∞ found by perturbation theory with PBEsol+U, on the crystal as relaxed in PBEsol+U, with a U of 3.9 eV on Mn and 6.2 eV on Ni, so the longitudinal modes and the highest frequency are less sure than the rest.", "The optical frequencies at Γ are without the shift of the longitudinal modes.", "The sums over the modes are given whether or not the crystal survives to each temperature, and leave out anharmonicity, thermal expansion and the spins' part.", "An instability between the calculated wavevectors could be missed, as could a weak one to a uniform strain.", "The Debye temperature is that of a Debye spectrum with the same mean frequency, and can lie far from the usual one, which rests on the sound waves.", "The dispersion's lines are in the reciprocal axes of the conventional cell, and run from Γ up to the wave that doubles the primitive cell. A point with * is interpolated, which is least sure for the lowest branches, and can make a real mode imaginary. At ζ = 0 the longitudinal modes have their shift for that direction.", "Wavevectors q are in the reciprocal axes of the conventional cell.", "The remaining notes are on the crystal's structure and ground state.", "In our tests on oxides, the gap in r²SCAN with a U missed measured ones by 0.5 eV on average, and was about as often too wide as too narrow.", "r²SCAN+U can choose the wrong magnetic order, or give one to a crystal that really has none."], "structure": {"cell": {"a": 5.225, "b": 5.543, "c": 9.104, "beta": 124.6}, "sites": [["Y", "4e", 0.2303, 0.0707, 0.7489], ["Ni", "2a", 0, 0, 0], ["Mn", "2d", 0.5, 0, 0.5], ["O", "4e", 0.1515, 0.1874, 0.4488], ["O", "4e", 0.2613, 0.7084, 0.444], ["O", "4e", 0.3637, 0.035, 0.2582]], "relaxed_in": "r²SCAN+U (U = 2.4 eV on Ni and 1.7 eV on Mn)", "starting_structure": "a calculated one from the Materials Project"}, "values": {"has_imaginary_modes": false, "highest_frequency_cm-1": 673, "optical_frequencies_at_gamma_cm-1": [109, 140, 145, 148, 164, 173, 181, 183, 184, 190, 194, 200, 210, 218, 229, 267, 270, 272, 276, 279, 292, 301, 303, 310, 312, 326, 349, 350, 354, 370, 389, 409, 417, 418, 420, 432, 444, 460, 467, 483, 486, 490, 507, 508, 515, 521, 524, 527, 542, 547, 556, 564, 574, 595, 607, 638, 645], "highest_longitudinal_frequency_at_gamma_cm-1": 667, "frequencies_at_zone_boundary_cm-1": {"q = (0, 0, 1/2)": [80, 80, 93, 93, 133, 133, 152, 152, 167, 167, 185, 185, 194, 194, 203, 203, 239, 239, 266, 266, 270, 270, 288, 288, 299, 299, 313, 313, 342, 342, 351, 351, 385, 385, 411, 411, 416, 416, 445, 445, 477, 477, 489, 489, 509, 509, 511, 511, 530, 530, 536, 536, 548, 548, 561, 561, 646, 646, 662, 662], "q = (1/2, 1/2, 1/2)": [100, 100, 123, 123, 127, 127, 139, 139, 155, 155, 182, 182, 201, 201, 207, 207, 217, 217, 246, 246, 271, 271, 283, 283, 286, 286, 314, 314, 346, 346, 360, 360, 398, 398, 418, 418, 421, 421, 444, 444, 461, 461, 480, 480, 499, 499, 503, 503, 546, 546, 548, 548, 569, 569, 597, 597, 607, 607, 642, 642], "q = (0, 1/2, 1/2)": [105, 105, 107, 107, 123, 123, 138, 138, 170, 170, 174, 174, 225, 225, 231, 231, 238, 238, 257, 257, 258, 258, 263, 263, 275, 275, 326, 326, 326, 326, 357, 357, 381, 381, 418, 418, 441, 441, 442, 442, 471, 471, 477, 477, 506, 506, 524, 524, 532, 532, 545, 545, 548, 548, 550, 550, 651, 651, 673, 673], "q = (0, 1/2, 0)": [106, 106, 114, 114, 144, 144, 150, 150, 167, 167, 168, 168, 178, 178, 228, 228, 233, 233, 251, 251, 258, 258, 270, 270, 301, 301, 323, 323, 332, 332, 347, 347, 391, 391, 409, 409, 438, 438, 450, 450, 468, 468, 476, 476, 505, 505, 517, 517, 534, 534, 540, 540, 556, 556, 582, 582, 645, 645, 653, 653], "q = (1/2, 1/2, 0)": [107, 107, 114, 114, 124, 124, 134, 134, 168, 168, 170, 170, 207, 207, 212, 212, 237, 237, 256, 256, 261, 261, 269, 269, 293, 293, 300, 300, 339, 339, 376, 376, 390, 390, 409, 409, 430, 430, 445, 445, 461, 461, 477, 477, 499, 499, 508, 508, 537, 537, 543, 543, 570, 570, 579, 579, 636, 636, 649, 649], "q = (1/2, 0, 1/2)": [108, 108, 115, 115, 120, 120, 145, 145, 156, 156, 187, 187, 193, 193, 221, 221, 233, 233, 254, 254, 266, 266, 276, 276, 297, 297, 310, 310, 330, 330, 373, 373, 380, 380, 400, 400, 428, 428, 456, 456, 459, 459, 482, 482, 494, 494, 508, 508, 527, 527, 545, 545, 571, 571, 582, 582, 647, 647, 653, 653], "q = (1/2, 0, 0)": [113, 114, 119, 121, 130, 132, 138, 141, 150, 151, 155, 164, 223, 226, 233, 236, 237, 237, 247, 249, 250, 259, 271, 276, 280, 290, 306, 321, 324, 347, 360, 373, 376, 381, 393, 400, 434, 434, 441, 458, 471, 473, 474, 477, 486, 506, 512, 517, 518, 537, 542, 547, 548, 556, 576, 580, 652, 654, 662, 671]}, "dispersion_cm-1": {"(ζ, 0, 0)": {"ζ = 0": [0, 0, 0, 109, 140, 145, 148, 164, 173, 181, 183, 183, 190, 195, 210, 218, 219, 229, 267, 270, 276, 279, 285, 301, 303, 310, 312, 320, 326, 349, 350, 354, 370, 389, 409, 417, 418, 420, 432, 453, 467, 483, 486, 490, 507, 508, 515, 521, 521, 527, 532, 542, 547, 556, 566, 595, 607, 638, 645, 655], "ζ = 1/4*": [72, 77, 116, 124, 134, 135, 139, 153, 158, 159, 173, 191, 197, 206, 206, 208, 226, 236, 249, 258, 265, 277, 280, 295, 297, 304, 312, 316, 335, 336, 364, 368, 376, 385, 400, 402, 421, 424, 443, 456, 464, 476, 481, 489, 494, 503, 506, 518, 522, 540, 543, 545, 547, 559, 565, 585, 638, 648, 649, 664], "ζ = 1/2": [113, 114, 119, 121, 130, 132, 138, 141, 150, 151, 155, 164, 223, 226, 233, 236, 237, 237, 247, 249, 250, 259, 271, 276, 280, 290, 306, 321, 324, 347, 360, 373, 376, 381, 393, 400, 434, 434, 441, 458, 471, 473, 474, 477, 486, 506, 512, 517, 518, 537, 542, 547, 548, 556, 576, 580, 652, 654, 662, 671]}, "(0, ζ, 0)": {"ζ = 0": [0, 0, 0, 109, 140, 145, 149, 164, 173, 181, 183, 183, 190, 194, 200, 210, 218, 233, 267, 272, 272, 279, 281, 292, 301, 310, 312, 326, 336, 349, 350, 354, 370, 389, 414, 417, 418, 420, 444, 454, 460, 467, 486, 490, 499, 507, 515, 521, 524, 525, 527, 547, 556, 564, 574, 593, 607, 638, 645, 658], "ζ = 1/4*": [59, 67, 100, 114, 137, 140, 148, 160, 163, 166, 176, 186, 187, 197, 214, 216, 219, 219, 259, 264, 265, 272, 281, 286, 302, 307, 319, 320, 328, 345, 348, 349, 385, 393, 403, 408, 430, 433, 450, 452, 458, 472, 481, 483, 502, 508, 517, 519, 523, 532, 535, 550, 554, 555, 575, 590, 626, 641, 646, 660], "ζ = 1/2": [106, 106, 114, 114, 144, 144, 150, 150, 167, 167, 168, 168, 178, 178, 228, 228, 233, 233, 251, 251, 258, 258, 270, 270, 301, 301, 323, 323, 332, 332, 347, 347, 391, 391, 409, 409, 438, 438, 450, 450, 468, 468, 476, 476, 505, 505, 517, 517, 534, 534, 540, 540, 556, 556, 582, 582, 645, 645, 653, 653]}, "(0, 0, ζ)": {"ζ = 0": [0, 0, 0, 109, 140, 145, 148, 164, 173, 181, 183, 184, 190, 200, 210, 218, 224, 229, 267, 270, 272, 276, 279, 301, 303, 310, 312, 325, 326, 349, 350, 354, 370, 391, 409, 418, 418, 420, 432, 459, 467, 483, 486, 490, 496, 507, 508, 515, 521, 526, 527, 542, 547, 556, 566, 595, 607, 638, 645, 667], "ζ = 1/4*": [42, 49, 79, 106, 129, 137, 144, 162, 170, 175, 183, 191, 191, 199, 206, 212, 233, 234, 262, 268, 271, 277, 278, 298, 299, 307, 313, 317, 337, 344, 348, 355, 376, 390, 409, 413, 418, 419, 436, 454, 472, 481, 484, 492, 505, 506, 510, 515, 520, 531, 532, 540, 542, 556, 564, 572, 632, 645, 647, 668], "ζ = 1/2": [80, 80, 93, 93, 133, 133, 152, 152, 167, 167, 185, 185, 194, 194, 203, 203, 239, 239, 266, 266, 270, 270, 288, 288, 299, 299, 313, 313, 342, 342, 351, 351, 385, 385, 411, 411, 416, 416, 445, 445, 477, 477, 489, 489, 509, 509, 511, 511, 530, 530, 536, 536, 548, 548, 561, 561, 646, 646, 662, 662]}}, "density_of_states": {"bin_width_cm-1": 40, "percent_of_modes": [0, 1, 5, 9, 7, 8, 10, 8, 6, 5, 7, 8, 8, 9, 4, 1, 6]}, "mean_frequency_cm-1": 357, "mean_frequency_by_element_cm-1": {"Y": 183, "Ni": 238, "Mn": 351, "O": 436}, "debye_temperature_of_the_mean_frequency_K": 685, "widest_gap_cm-1": 10, "branch_groups": [{"branches": 56, "range_cm-1": [0, 597], "kinetic_energy_percent": {"O": 58, "Y": 21, "Ni": 11, "Mn": 10}}, {"branches": 4, "range_cm-1": [607, 673], "kinetic_energy_percent": {"O": 90}}], "zero_point_energy_meV_per_atom": 66.4, "vibrational_free_energy_meV_per_atom": {"50 K": 66, "100 K": 65, "200 K": 58, "298 K": 43, "600 K": -39, "1000 K": -202}, "vibrational_entropy_J_per_K_mol_atoms": {"50 K": 0.7, "100 K": 3.6, "200 K": 11.0, "298 K": 17.9, "600 K": 33.0, "1000 K": 45.1}, "isochoric_heat_capacity_J_per_K_mol_atoms": {"50 K": 2.0, "100 K": 6.9, "200 K": 14.9, "298 K": 19.2, "600 K": 23.2, "1000 K": 24.3}, "isochoric_specific_heat_at_298_K_J_per_g_K": 0.495, "mean_on_site_force_constant_N_per_m": {"Y": 218, "Ni": 220, "Mn": 468, "O": 196}, "rms_displacement_along_one_axis_at_298_K_Å": {"Y": 0.065, "Ni": 0.061, "Mn": 0.053, "O": 0.072}, "rms_displacement_along_one_axis_at_0_K_Å": {"Y": 0.035, "Ni": 0.037, "Mn": 0.033, "O": 0.053}, "rms_displacement_by_axis_at_298_K_Å": {"Y": {"a": 0.067, "b": 0.061, "c": 0.067}, "Ni": {"a": 0.062, "b": 0.061, "c": 0.059}, "Mn": {"a": 0.054, "b": 0.053, "c": 0.053}, "O": {"a": 0.073, "b": 0.071, "c": 0.073}}}, "ground_state": {"method": "r²SCAN+U", "program": "dft", "energy_above_hull_meV_per_atom": 0, "magnetic_order": "ferromagnetic"}, "notes_on_the_results": {"notes": ["The zone's boundary is listed only where a wave doubles the cell. The softest mode there has 52% of its kinetic energy on Y, 23% on O, 13% on Ni and 12% on Mn, and moves the atoms mostly along a.", "The forces are those of its calculated ferromagnetic order at 0 K."]}, "run_times": {"this_property": ["r²SCAN+U single point, 145 runs (spin-polarised): from 24 s (20 atoms, 128 k-points) to 3.0 min (40 atoms, 64 k-points) on 16 vCPUs, summing to 3.2 h.", "r²SCAN+U single point, 61 runs (80 atoms, 32 k-points, spin-polarised): 1.9 to 6.2 min each on 16 vCPUs, summing to 3.2 h.", "PBEsol+U single point (20 atoms, 48 k-points, spin-polarised): 13 s on 4 vCPUs (AMD EPYC).", "PBEsol+U single point (20 atoms, 200 k-points, spin-polarised): 19 s on 16 vCPUs (AMD EPYC).", "PBEsol+U relaxation (20 atoms, 48 k-points, spin-polarised, 6 steps): 13 s on 16 vCPUs (AMD EPYC).", "PBEsol+U single point with band energies, 4 runs (20 atoms, 200 k-points, spin-polarised): from 13 s (bands at 10 k-points) to 25 s (bands at 115 k-points) on 16 vCPUs, summing to 85 s.", "PBEsol+U DFPT permittivity and Born charges with their ground state (20 atoms, 72 k-points, 384-point k-mesh for the field's response in a reduced basis, spin-polarised): 5.4 min on 16 vCPUs (AMD EPYC).", "phonopy, phonon spectrum and thermal properties from given force constants (20 atoms): 20 s on 4 vCPUs (Intel Xeon).", "phonopy, phonon density of states from given force constants (20 atoms): 7 s on 4 vCPUs (Intel Xeon).", "phonopy, phonon dispersion from given force constants (20 atoms): 2 s on 4 vCPUs (Intel Xeon).", "Together these used 104 vCPU-hours."]}}